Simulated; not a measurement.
{"formula": "Zr4InN", "space_group": "P2/m", "property": "electric field gradients and quadrupole couplings", "method": {"name": "r²SCAN", "program": "dft", "known_error": "In our tests on 74 crystals, 83 quadrupole couplings of various elements lay typically 10% from the measured ones, and within 25% four times in five, though small ones can be far off."}, "notes": ["The gradients are for atoms at rest. Vzz is the tensor's principal value of largest size. A coupling is the size of eQVzz/h, for the isotope's tabulated quadrupole moment Q (Stone, IAEA, INDC(NDS)-0833, 2021). A site's number counts its element's sites in the structure's order.", "Spin–orbit coupling is left out, which can move the gradients at and beside In. In our tests it moved some heavy elements' by next to nothing, and Bi's in Bi₂Se₃ by over half."], "caution": "Some of these results are doubtful; see the notes after them.", "values": {"sites": {"Zr1": {"Vzz_1e21_V_per_m2": -10.5, "asymmetry": 0.44, "isotope": "91Zr", "quadrupole_coupling_size_MHz": 44.6, "highest_NQR_line_MHz": 12.9}, "Zr2": {"Vzz_1e21_V_per_m2": 7.71, "asymmetry": 0.02, "isotope": "91Zr", "quadrupole_coupling_size_MHz": 32.8, "highest_NQR_line_MHz": 9.84}, "Zr3": {"Vzz_1e21_V_per_m2": 4.56, "asymmetry": 0.29, "isotope": "91Zr", "quadrupole_coupling_size_MHz": 19.4, "highest_NQR_line_MHz": 5.72}, "Zr4": {"Vzz_1e21_V_per_m2": -10.6, "asymmetry": 0.24, "isotope": "91Zr", "quadrupole_coupling_size_MHz": 45.1, "highest_NQR_line_MHz": 13.4}, "Zr5": {"Vzz_1e21_V_per_m2": 9.43, "asymmetry": 0.09, "isotope": "91Zr", "quadrupole_coupling_size_MHz": 40.1, "highest_NQR_line_MHz": 12.0}, "In": {"Vzz_1e21_V_per_m2": -9.57, "asymmetry": 0.82, "Vzz_axis": "at 45° to its shortest bond (to Zr)", "isotope": "115In", "quadrupole_coupling_size_MHz": 179, "highest_NQR_line_MHz": 28.1}, "N": {"Vzz_1e21_V_per_m2": -1.77, "asymmetry": 0.22, "isotope": "14N", "quadrupole_coupling_size_MHz": 0.874, "highest_NQR_line_MHz": 0.704}}}, "structure": {"cell": {"a": 5.48, "b": 3.281, "c": 13.219, "beta": 98.47}, "sites": [["Zr", "1a", 0, 0, 0], ["Zr", "1e", 0.5, 0.5, 0], ["Zr", "2m", 0.1419, 0, 0.4011], ["Zr", "2m", 0.4487, 0, 0.2124], ["Zr", "2n", 0.0712, 0.5, 0.8059], ["In", "2n", 0.3461, 0.5, 0.6002], ["N", "2m", 0.29, 0, 0.8992]], "relaxed_in": "r²SCAN", "starting_structure": "a calculated one from the Alexandria database"}, "ground_state": {"method": "r²SCAN", "program": "dft", "energy_above_hull_meV_per_atom": 89, "magnetic_order": "none"}, "notes_on_the_results": {"notes": ["By Löwdin's projections, In's p orbital along the axis of Vzz holds 0.94 electrons, and the two across it 0.78 each on average. These counts move charge from anions to cations, so they compare only between sites with like neighbours, and to about 0.03 electron. In our tests an imbalance of under 0.2 electron followed the gradient poorly.", "At Zr1, Zr2, Zr3, Zr4, Zr5 and N, a coarser mesh of k-points may change the gradient by up to a quarter, or by 0.04 × 10²¹ V/m² where it is small.", "Where the asymmetry is near 1, Vzz's sign and axis say little."]}, "run_times": {"this_property": ["r²SCAN single point with electric field gradients, 2 runs (12 atoms): 13 s (378 k-points) and 21 s (780 k-points) on 16 vCPUs (AMD EPYC).", "r²SCAN single point (12 atoms, 378 k-points): 17 s on 16 vCPUs (AMD EPYC).", "Together these used 14 vCPU-minutes."]}}